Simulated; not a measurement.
{"formula": "Mg5Te4S", "space_group": "I-4m2", "property": "dielectric response", "method": {"name": "r²SCAN perturbation theory for the field, and r²SCAN+rVV10 finite displacements for the vibrations, at 0 K", "program": "dft", "known_error": "In our tests against measurements, in r²SCAN, electronic permittivities of main-group and closed-shell compounds were typically 4% too high (65 crystals), and static ones under 20 were 4% off (85, mostly measured at room temperature)."}, "notes": ["The indices and the reflectance, at normal incidence, hold well below the gap and above the vibrations, and the polarisability is by Clausius and Mossotti's relation. A single permittivity is a mean over directions, and the single index and the reflectance follow from the mean electronic permittivity. The principal indices are listed lowest first, and the birefringence is their spread.", "Tensors have x along a and y in the plane of a and b, and a Born tensor is that of the atom at its site's listed position, with a row for each direction of the field. An element's sites are numbered in the structure's order.", "The listed frequencies are harmonic, at Γ and transverse, with each degenerate set given once. Stability away from Γ wasn't calculated.", "The static permittivity is for a cell that keeps its shape, so it leaves out any part from a piezoelectric strain.", "The values leave out spin–orbit coupling.", "The remaining notes are on the crystal's structure and ground state.", "The gap in r²SCAN+rVV10 is typically 20 to 30% too narrow, by our tests.", "With spin–orbit coupling a gap in r²SCAN+rVV10 is usually too narrow, so it needn't be nearer the real one than the gap without."], "values": {"static_permittivity": 7.25, "electronic_permittivity": 4.83, "ionic_permittivity": 2.42, "refractive_index": 2.2, "principal_refractive_indices": [2.193, 2.193, 2.208], "birefringence": 0.015, "reflectance_below_the_gap": 0.14, "electronic_polarisability_Å3_per_formula_unit": 41.3, "static_permittivity_tensor": [[7.19, 0, 0], [0, 7.19, 0], [0, 0, 7.37]], "electronic_permittivity_tensor": [[4.81, 0, 0], [0, 4.81, 0], [0, 0, 4.88]], "born_charges_e": [{"site": "Mg1", "mean": 1.88, "tensor": [[1.86, 0, 0], [0, 1.86, 0], [0, 0, 1.91]]}, {"site": "Mg2", "mean": 2.0, "tensor": [[2.01, 0, 0], [0, 2.0, 0], [0, 0, 1.99]]}, {"site": "Mg3", "mean": 1.88, "tensor": [[1.85, 0, 0], [0, 1.88, 0], [0, 0, 1.91]]}, {"site": "Te1", "mean": -1.87, "tensor": [[-1.86, 0, 0], [0, -1.86, 0], [0, 0, -1.9]]}, {"site": "Te2", "mean": -1.83, "tensor": [[-1.77, 0, 0], [0, -1.78, 0], [0, 0, -1.96]]}, {"site": "S", "mean": -2.22, "tensor": [[-2.34, 0, 0], [0, -2.34, 0], [0, 0, -1.97]]}], "infrared_active_frequencies_cm-1": [41, 42, 53, 83, 100, 165, 235, 239, 244, 253, 255, 299, 301, 318], "permittivity_that_each_adds": [0.0, 0.0, 0.0, 0.0, 0.01, 0.01, 0.01, 0.13, 0.7, 0.8, 0.25, 0.0, 0.49, 0.03], "other_optical_frequencies_cm-1": [69, 120, 275, 300], "highest_polar_longitudinal_frequency_cm-1": 336}, "structure": {"cell": {"a": 4.467, "c": 30.93}, "sites": [["Mg", "2a", 0, 0, 0], ["Mg", "4e", 0, 0, 0.2126], ["Mg", "4e", 0, 0, 0.3932], ["Te", "4f", 0, 0.5, 0.0534], ["Te", "4f", 0, 0.5, 0.6599], ["S", "2c", 0, 0.5, 0.25]], "relaxed_in": "r²SCAN+rVV10", "starting_structure": "a calculated one, made by putting other elements into a structure from the Materials Project or the Crystallography Open Database and relaxing it with the learned potential PET-OMat"}, "ground_state": {"method": "r²SCAN+rVV10", "program": "dft", "energy_above_hull_meV_per_atom": 38, "magnetic_order": "none"}, "notes_on_the_results": {"notes": ["Of the 2.42 that the ions add to the mean permittivity, 0.80 comes from the vibration at 253 cm⁻¹ (kinetic energy 79% Mg and 12% Te), 0.70 from that at 244 cm⁻¹ (84% Mg and 16% Te) and 0.49 from that at 301 cm⁻¹ (51% S and 49% Mg). The lowest vibration that adds 0.1 or more is at 239 cm⁻¹ (84% Mg and 16% Te), and adds 0.13. The polar vibrations' mean frequency, weighted by what each adds and taken over inverse squares, is 258 cm⁻¹.", "The lowest optical vibration's kinetic energy is 77% Te and 18% Mg, and the highest one's 71% Mg and 26% S."]}, "run_times": {"this_property": ["r²SCAN+rVV10 finite-difference Γ-point phonons with their ground state (10 atoms, 49 k-points): 68 s on 16 vCPUs (AMD EPYC).", "r²SCAN DFPT permittivity and Born charges with their ground state (10 atoms, 49 k-points, further k-points of its own for the field's response): 19 s on 16 vCPUs (AMD EPYC).", "Together these used 23 vCPU-minutes."]}}